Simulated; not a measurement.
{"formula": "MgCuIn2", "space_group": "Cmcm", "property": "optical response and colour of a metal", "method": {"name": "r²SCAN", "program": "dft", "known_error": "In our tests on 21 metals, its reflectance near 633 nm missed the measured one by 4 percentage points in the median, but by 19 to 28 in copper, TiN and AuAl₂, and in an earlier test by 38 in VN."}, "notes": ["The spectrum is that of independent particles, without local fields or spin–orbit coupling. The free electrons' damping isn't calculated, but taken as 0.1 eV. The transitions between bands are smeared by 0.1 eV, and their lifetimes, which would smooth peaks and dips, are left out.", "A reflectance is a flat surface's at normal incidence, and the colour is that of its mirror reflection in daylight. They and ε are means over polarisations. The film is free-standing and has that mean ε, and the sunlight is AM1.5G. The sphere is far smaller than the wavelength, and a value for a range is a mean over photon energy.", "r²SCAN puts the filled d bands of Cu too high, so any transitions from them begin too low, in a true metal by some tenths of an eV.", "The lowest plasmon is taken as the first energy at which ε₁ rises through zero with an ε₂ under 2, or under 5 if that zero is sharp. The strongest peak of energy loss can lie far higher. Over 8 eV ε₁ often grazes zero, so the plasmon can be many eV wide, and another zero could have counted. Its energy hasn't been tested against measurement."], "structure": {"cell": {"a": 4.244, "b": 9.928, "c": 7.631}, "sites": [["Mg", "4c", 0, 0.0648, 0.25], ["Cu", "4c", 0, 0.7825, 0.25], ["In", "8f", 0, 0.3582, 0.0507]], "relaxed_in": "r²SCAN", "starting_structure": "a guess, made by putting other elements into another crystal's structure, and relaxing or resizing it with learned potentials"}, "values": {"unscreened_plasma_energy_of_free_electrons_eV": 6.36, "least_unscreened_plasma_energy_over_polarisations_eV": 5.39, "polarisation_of_plasmon_and_onset": "along c", "lowest_plasmon_eV": 11.95, "interband_onset_eV": null, "reflectance_percent": {"450 nm": 77, "550 nm": 72, "633 nm": 69, "650 nm": 70}, "permittivity_at_633_nm": {"ε1": -16, "ε2": 32}, "interband_ε2": {"0.5 eV": 35, "0.75 eV": 46, "1 eV": 52, "1.25 eV": 43, "1.5 eV": 47, "2 eV": 32, "3 eV": 12, "5 eV": 3.0}, "plasmonic_quality_−ε1/ε2_at_633_nm": 0.5, "colour_CIELAB": {"L*": 88, "a*": -1, "b*": -4, "C*": 4}, "sunlight_absorbed_by_an_opaque_piece_percent": 26, "daylight_through_a_10_nm_film_percent": 12, "width_of_hyperbolic_range_eV": 0.0, "absorption_of_a_small_sphere_in_water_um2_per_um3": {"400 to 700 nm": 7.7, "700 to 1350 nm": 3.0}, "mean_interband_ε2_from_800_to_2500_nm": 46}, "ground_state": {"method": "r²SCAN", "program": "dft", "energy_above_hull_meV_per_atom": 20, "magnetic_order": "none"}, "notes_on_the_results": {"notes": ["The free electrons' plasma energy is 6.36 eV (6.8 along a, 5.4 along b and 6.8 along c). The plasmon is given for light polarised along c, where the crystal conducts best. With the transitions between bands, the lowest plasmon lies at 11.95 eV, where that polarisation's ε₁ rises through zero and ε₂, with the free electrons' part, is 0.33.", "Up to 8 eV, the mean ε₂ of the transitions between bands has a local peak of 56 at 0.9 eV. For light polarised along c, the ε₂ of the transitions between bands is already over 1 at 0.3 eV, the lowest energy that is looked at, so no onset is given. A clear window, in which it stays under 1 just above the plasmon, is looked for only where the plasmon lies under 5 eV.", "At 633 nm, by axis, ε is −3.8 + 21i along a, −28 + 37i along b and −17 + 37i along c. Depending on the polarisation, it reflects 58% along a, 77% along b and 72% along c, a contrast of 19 points.", "The absorption of a small sphere of it in water has no strong, clear peak between 0.5 and 5 eV, but rises to 121 μm² per μm³ by 5 eV. The sphere's plasmon needs ε₁ near −3.5 and a small ε₂.", "From 0.70 eV to 0.89 eV, ε₁ is negative for one polarisation and positive for another, and that is the widest of several such stretches. But to count as hyperbolic it has to be larger in size than ε₂ in both, and no such range is 0.05 eV wide. Within that stretch it comes nearest at 0.79 eV, where ε is −41 + 43i along a, 5.4 + 72i along b and −22 + 59i along c."]}, "run_times": {"this_property": ["r²SCAN single point with independent-particle optics (8 atoms, 400 k-points, 200-point k-mesh for the optics, 103 bands, k·p interpolation between the k-points): 45 s on 4 vCPUs (AMD EPYC)."]}}